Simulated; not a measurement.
{"material": "amorphous SiO₂/largely crystalline HfO₂ with an oxide layer of 75% Y and 25% B", "family": "dipole layers between amorphous silica and largely crystalline hafnia", "design": {"dopant": "Y", "codopant": "B", "share": 25}, "added_cations_1e14_per_cm2": {"B": 1.81, "Y": 5.44}, "method": "Learned potentials made this structure. NEP89 quenched the two films, and PET-MAD relaxed them, and then, with every mass set to 25 u, melted the middle of the stack at 5000 K, held it at 3200 K for 4.5 ps, cooled it to 1400 K in 9 ps and then to 100 K, and relaxed it. r²SCAN at 500 eV (PAW, Γ point, dipole correction) then relaxed it for up to 12 steps, towards 0.12 eV/Å. Atoms tagged 0 stayed where the potentials put them, and those tagged 2 moved as one body. The undoped stacks' and crystalline oxides' values were calculated beforehand in the DFT code, with the same PAW files. A threshold shift is the vacuum step of a blank, which is the same stack with a layer of HfO₂, less this stack's.", "check_against_measurements": "This method missed its check: for six elements, differences between mean shifts were 0.32 V off, where 0.25 was allowed and predicting no change gives 0.44. That supports a large change's direction, and not its size. The other quantities are unchecked. No measured shift was compared for B. Measured with Y alone, in other stacks: −0.14 V for 0.1 nm of its oxide, and −0.22 V for 0.7 nm (Zheng et al., IEEE Transactions on Electron Devices, 2022).", "limits": "There is no silicon channel, gate metal or fixed charge, and the layer was put at the interface by hand. The potentials have no explicit long-range electrostatics. PET-MAD's energies favour large dipoles more than r²SCAN's do, so it probably exaggerates differences between layers. The slab's free faces can set its gap. The melt's height is fixed by an assumed volume for each oxide, which the added thickness mostly repeats.", "note": "This is one small glass. Its step scatters from glass to glass by 0.6 to 1.2 V, depending on the layer, so only the mean of many is a prediction. A state's shares are as the DFT code divides it among the atoms, and another division would give other shares.", "zero_of_the_shifts": "The blank only adds HfO₂ to HfO₂, which should shift nothing, yet its vacuum step lies 0.26 ± 0.05 V from that of the stack with no layer, for an unknown cause. So the zero of these shifts is unsure by about that much, and those from the blank were mostly more negative than the measured ones.", "threshold_shift_of_all_cells_V": {"mean": -0.289, "standard_error": 0.069, "cells": 127, "mean_from_the_stack_with_no_layer": -0.021}, "r2SCAN": {"vacuum_step_hafnia_less_silica_eV": -1.532, "slab_gap_eV": 3.933, "highest_filled_state_shares": {"O": 0.95, "Si": 0.01, "Hf": 0.03, "Y": 0.02, "B": 0.0}, "lowest_empty_state_shares": {"O": 0.4, "Si": 0.0, "Hf": 0.59, "Y": 0.01, "B": 0.0}, "threshold_shift_V": -0.297, "largest_force_left_eV_per_angstrom": 0.07, "dopants": {"B": {"effective_coordination_number": 2.98, "oxygen_bond_angstrom": 1.384, "share_of_its_oxygens_on_Si": 0.0, "share_of_its_oxygens_on_Hf": 0.83}, "Y": {"effective_coordination_number": 5.62, "oxygen_bond_angstrom": 2.284, "share_of_its_oxygens_on_Si": 0.23, "share_of_its_oxygens_on_Hf": 0.73}}, "Si_O_Si_bridges": 44, "oxygens_on_one_Si": 8, "O_O_bonds": 0}, "structure_from_the_learned_potentials": {"cell_angstrom": [10.5, 10.5, 29.0], "elements": "O O Si O O Si O O O O Si Si O Si O O Si Si Si O Si O O O Si Si O O O O Si Si O O O O Si O O O O O Si O Si Si O Si O O O O Si O O O O O O O O Si O Si Si Si O O Si O O O O O Hf O O O O O O Hf Hf Hf Hf O Hf Hf O O O O O O O Hf O Hf O O O O O O Hf O Hf Hf O O Hf O Hf O O O O O Hf Hf Hf O O Hf O O O Hf O O O Hf Hf O O Hf O O O O Hf Hf O O Y O O Y B Y B O O O Y O O O O Y O O O Y", "tags": "10011100110111100111001010010100011010000001010000110001011001111111010121122121211112211111222221211221122211222122111111112222111221221211222211111111111111111111", "positions_angstrom": [[1.202, 5.602, 11.841], [4.109, 6.675, 7.464], [1.584, 4.051, 7.987], [9.33, 9.788, 12.157], [8.478, 2.571, 12.331], [1.583, 4.19, 11.169], [2.352, 7.379, 5.71], [8.678, 5.124, 7.604], [3.62, 2.078, 9.995], [8.833, 3.43, 9.69], [1.629, 8.667, 6.431], [7.301, 6.103, 12.342], [0.37, 7.794, 12.916], [1.423, 8.973, 9.565], [5.884, 9.909, 13.001], [1.655, 8.47, 8.057], [7.398, 9.168, 8.52], [1.642, 7.151, 12.092], [9.275, 10.091, 10.582], [4.957, 1.744, 12.254], [3.836, 0.393, 6.288], [2.869, 3.189, 7.519], [3.047, 7.176, 12.881], [0.127, 3.354, 7.822], [3.61, 7.132, 14.421], [7.943, 5.652, 6.24], [7.91, 9.407, 5.42], [10.356, 9.205, 9.801], [6.96, 10.434, 7.6], [1.891, 7.886, 10.666], [5.672, 6.67, 7.883], [6.789, 10.482, 5.979], [5.194, 10.15, 5.738], [2.183, 10.39, 9.674], [3.305, 8.639, 15.058], [5.534, 3.272, 6.645], [9.372, 8.437, 13.055], [0.074, 8.82, 5.943], [6.182, 8.06, 8.579], [6.534, 6.389, 6.552], [7.602, 4.289, 5.367], [2.514, 9.981, 6.037], [3.943, 3.288, 6.289], [4.627, 10.272, 10.547], [9.007, 8.393, 6.146], [4.642, 0.057, 12.192], [3.984, 0.674, 7.894], [2.973, 6.073, 6.458], [8.116, 2.613, 7.27], [3.692, 1.853, 5.535], [0.314, 3.198, 11.561], [1.742, 4.328, 9.583], [9.042, 3.619, 8.118], [3.614, 4.779, 5.635], [7.008, 1.477, 5.334], [5.801, 6.367, 11.602], [8.846, 6.849, 5.593], [2.937, 3.632, 11.885], [7.332, 5.352, 13.737], [8.65, 8.45, 7.744], [5.913, 5.393, 8.851], [3.644, 0.55, 9.484], [9.622, 1.14, 10.372], [9.33, 2.61, 10.986], [4.231, 2.841, 11.273], [6.167, 5.208, 10.464], [8.16, 7.482, 12.485], [5.389, 3.849, 10.828], [7.038, 2.917, 6.104], [7.827, 9.679, 9.975], [1.665, 5.462, 7.209], [7.732, 5.21, 11.013], [0.286, 6.134, 23.659], [10.424, 4.21, 18.295], [1.684, 4.317, 19.662], [7.926, 7.875, 21.65], [5.206, 0.88, 21.846], [9.087, 9.746, 20.08], [7.971, 2.623, 23.605], [1.19, 9.89, 19.459], [0.281, 2.634, 23.664], [1.623, 7.794, 16.247], [10.283, 0.884, 19.209], [8.12, 7.927, 19.465], [1.96, 8.074, 19.73], [0.279, 9.636, 23.666], [6.678, 4.374, 23.232], [5.004, 7.984, 18.795], [5.443, 1.037, 18.592], [2.845, 4.207, 18.111], [1.006, 9.59, 15.618], [4.143, 6.195, 19.893], [7.926, 4.372, 21.647], [7.97, 9.62, 23.611], [5.205, 4.38, 21.842], [1.428, 7.885, 23.237], [10.456, 0.882, 21.848], [8.382, 4.296, 19.366], [2.676, 7.891, 21.65], [3.958, 2.881, 20.048], [5.268, 8.862, 17.031], [7.926, 0.871, 21.652], [5.205, 7.883, 21.844], [9.127, 2.517, 20.046], [5.214, 0.33, 16.719], [10.454, 7.884, 21.85], [4.09, 2.63, 22.131], [6.677, 7.875, 23.235], [5.168, 6.764, 14.628], [0.21, 1.166, 17.333], [1.426, 0.884, 23.24], [7.975, 6.119, 23.605], [9.342, 2.629, 22.134], [10.387, 3.918, 15.918], [5.529, 2.628, 23.659], [2.722, 9.636, 23.61], [8.981, 1.402, 14.667], [2.767, 7.845, 17.936], [4.83, 4.492, 18.93], [2.655, 0.18, 14.751], [6.745, 5.02, 15.725], [3.126, 0.861, 17.08], [6.6, 3.16, 15.251], [7.124, 0.702, 19.615], [2.677, 4.382, 21.646], [2.727, 6.135, 23.6], [2.724, 2.638, 23.608], [9.344, 6.128, 22.133], [8.867, 8.853, 14.513], [6.576, 6.774, 18.956], [1.214, 6.242, 19.808], [9.34, 9.631, 22.137], [6.675, 0.875, 23.237], [3.835, 9.289, 19.962], [5.533, 6.128, 23.656], [4.094, 6.131, 22.128], [6.589, 3.57, 19.303], [10.456, 4.379, 21.848], [8.995, 6.137, 20.011], [1.324, 2.262, 19.473], [1.431, 4.382, 23.235], [4.089, 9.632, 22.135], [5.528, 9.628, 23.663], [2.676, 0.889, 21.653], [10.189, 2.865, 13.955], [4.532, 0.899, 14.948], [8.355, 0.764, 18.167], [3.166, 0.911, 19.334], [9.755, 4.273, 17.062], [6.612, 8.481, 14.76], [8.981, 7.349, 16.613], [6.936, 10.481, 15.688], [8.389, 4.52, 17.223], [3.153, 10.382, 12.817], [9.285, 10.423, 16.14], [10.276, 6.971, 16.388], [1.547, 1.891, 14.719], [2.496, 6.293, 15.266], [5.34, 5.03, 17.125], [6.872, 1.539, 13.94], [6.517, 9.278, 19.571], [8.826, 8.358, 17.59], [7.831, 6.877, 16.016], [1.655, 2.663, 16.816]]}, "structure_after_r2SCAN": {"cell_angstrom": [10.5, 10.5, 29.0], "elements": "O O Si O O Si O O O O Si Si O Si O O Si Si Si O Si O O O Si Si O O O O Si Si O O O O Si O O O O O Si O Si Si O Si O O O O Si O O O O O O O O Si O Si Si Si O O Si O O O O O Hf O O O O O O Hf Hf Hf Hf O Hf Hf O O O O O O O Hf O Hf O O O O O O Hf O Hf Hf O O Hf O Hf O O O O O Hf Hf Hf O O Hf O O O Hf O O O Hf Hf O O Hf O O O O Hf Hf O O Y O O Y B Y B O O O Y O O O O Y O O O Y", "tags": "10011100110111100111001010010100011010000001010000110001011001111111010121122121211112211111222221211221122211222122111111112222111221221211222211111111111111111111", "positions_angstrom": [[1.084, 5.682, 11.812], [4.109, 6.675, 7.464], [1.584, 4.051, 7.987], [9.376, 9.871, 12.114], [8.344, 2.667, 12.26], [1.492, 4.265, 11.157], [2.352, 7.379, 5.71], [8.678, 5.124, 7.604], [3.552, 2.148, 9.96], [8.774, 3.496, 9.674], [1.629, 8.667, 6.431], [7.277, 6.233, 12.272], [0.324, 7.878, 12.998], [1.372, 9.04, 9.53], [5.737, 10.02, 13.001], [1.655, 8.47, 8.057], [7.398, 9.168, 8.52], [1.539, 7.228, 12.086], [9.252, 10.158, 10.543], [4.868, 1.839, 12.205], [3.836, 0.393, 6.288], [2.869, 3.189, 7.519], [2.975, 7.213, 12.816], [0.127, 3.354, 7.822], [3.468, 7.269, 14.373], [7.943, 5.652, 6.24], [7.91, 9.407, 5.42], [10.309, 9.312, 9.701], [6.96, 10.434, 7.6], [1.773, 7.972, 10.67], [5.672, 6.67, 7.883], [6.789, 10.482, 5.979], [5.194, 10.15, 5.738], [2.135, 10.453, 9.636], [3.109, 8.797, 14.91], [5.534, 3.272, 6.645], [9.308, 8.538, 13.034], [0.074, 8.82, 5.943], [6.182, 8.06, 8.579], [6.534, 6.389, 6.552], [7.602, 4.289, 5.367], [2.514, 9.981, 6.037], [3.943, 3.288, 6.289], [4.571, 10.343, 10.534], [9.007, 8.393, 6.146], [4.52, 0.163, 12.163], [3.984, 0.674, 7.894], [2.973, 6.073, 6.458], [8.116, 2.613, 7.27], [3.692, 1.853, 5.535], [0.214, 3.286, 11.544], [1.71, 4.367, 9.579], [9.042, 3.619, 8.118], [3.614, 4.779, 5.635], [7.008, 1.477, 5.334], [5.791, 6.506, 11.525], [8.846, 6.849, 5.593], [2.834, 3.696, 11.881], [7.261, 5.514, 13.688], [8.65, 8.45, 7.744], [5.913, 5.393, 8.851], [3.598, 0.609, 9.466], [9.561, 1.214, 10.341], [9.252, 2.67, 10.958], [4.126, 2.932, 11.24], [6.122, 5.272, 10.464], [8.23, 7.54, 12.327], [5.276, 3.967, 10.859], [7.038, 2.917, 6.104], [7.802, 9.71, 9.973], [1.665, 5.462, 7.209], [7.679, 5.236, 11.014], [-0.042, 6.504, 23.516], [10.133, 4.556, 18.201], [1.382, 4.663, 19.502], [7.598, 8.246, 21.507], [4.878, 1.25, 21.702], [8.767, 10.123, 19.934], [7.642, 2.994, 23.461], [0.898, 10.216, 19.319], [-0.048, 3.005, 23.521], [1.424, 8.001, 16.099], [10.031, 1.23, 19.056], [7.81, 8.28, 19.316], [1.687, 8.415, 19.572], [-0.049, 10.007, 23.522], [6.35, 4.745, 23.088], [4.718, 8.376, 18.638], [5.202, 1.408, 18.495], [2.546, 4.575, 17.958], [0.835, 9.819, 15.517], [3.848, 6.585, 19.749], [7.598, 4.743, 21.503], [7.642, 9.991, 23.467], [4.877, 4.75, 21.698], [1.1, 8.256, 23.093], [10.128, 1.252, 21.705], [8.092, 4.646, 19.225], [2.348, 8.262, 21.506], [3.643, 3.261, 19.899], [5.031, 9.263, 16.877], [7.598, 1.242, 21.509], [4.877, 8.253, 21.7], [8.804, 2.846, 19.895], [5.075, 0.742, 16.589], [10.125, 8.255, 21.706], [3.762, 3.001, 21.988], [6.348, 8.246, 23.092], [5.033, 6.924, 14.611], [0.007, 1.454, 17.192], [1.098, 1.255, 23.096], [7.647, 6.49, 23.462], [9.013, 3.0, 21.99], [10.17, 4.182, 15.827], [5.201, 2.998, 23.516], [2.394, 10.007, 23.466], [8.802, 1.676, 14.612], [2.534, 8.18, 17.786], [4.53, 4.866, 18.792], [2.471, 0.393, 14.643], [6.5, 5.238, 15.614], [2.945, 1.214, 16.946], [6.288, 3.357, 15.181], [6.906, 1.058, 19.469], [2.349, 4.753, 21.502], [2.399, 6.505, 23.457], [2.396, 3.008, 23.464], [9.015, 6.499, 21.99], [8.683, 9.011, 14.433], [6.273, 7.147, 18.76], [0.934, 6.6, 19.661], [9.011, 10.002, 21.993], [6.347, 1.245, 23.093], [3.54, 9.65, 19.821], [5.205, 6.499, 23.512], [3.766, 6.502, 21.984], [6.294, 3.967, 19.166], [10.127, 4.75, 21.704], [8.675, 6.497, 19.868], [1.057, 2.596, 19.31], [1.103, 4.753, 23.091], [3.761, 10.002, 21.991], [5.2, 9.998, 23.519], [2.348, 1.259, 21.509], [10.018, 3.11, 13.878], [4.338, 1.111, 14.806], [8.11, 1.099, 17.993], [2.929, 1.265, 19.191], [9.502, 4.541, 16.949], [6.391, 8.738, 14.806], [8.76, 7.601, 16.523], [6.784, 10.773, 15.591], [8.125, 4.74, 17.073], [3.001, 10.538, 12.724], [9.119, 10.663, 16.028], [10.062, 7.223, 16.328], [1.369, 2.112, 14.591], [2.35, 6.451, 15.228], [5.061, 5.294, 16.981], [6.719, 1.767, 13.839], [6.229, 9.639, 19.423], [8.58, 8.655, 17.456], [7.612, 7.096, 15.961], [1.47, 2.942, 16.668]]}, "run_times": ["melt and quench of 2 cells with the learned potential PET-MAD, 64 runs (164 atoms): 1,966 to 5,581 s each on 4 vCPUs (AMD EPYC, Intel Xeon).", "r²SCAN relaxation, 127 runs (164 atoms): 121 to 955 s each on 16 vCPUs (AMD EPYC, Intel Xeon).", "HSE06 single point, 4 runs (164 atoms): 541 to 671 s each on 16 vCPUs (AMD EPYC)."]}